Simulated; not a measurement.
{"film": "Rh", "face": "Rh(211)", "precursor": "Rh(acac)(CO)2", "co_reactants": ["H2"], "abbreviations": {"Hacac": "acetylacetone (enol), C5H8O2", "acac": "acetylacetonate, C5H7O2"}, "about": "A calculated cycle of thermal atomic layer deposition (ALD), in growth on one face of the film itself, so it says nothing of nucleation on another material. Its values are calculated, and use a measurement only where they say so. The precursor and the process may never have been tried, and volatility wasn't calculated. * marks an adsorbed species, (g) a gas and (s) a solid. Formulas show which atoms are joined, and no multiple bonds.", "caveat": "In rev-vdW-DF2's tests of this slab with Cl, CO and an adatom, a finer k-mesh than the energies' moved an energy of adsorption by up to 0.02 eV (1.3%), a wider cell (where the site was the same) by 0.006 eV (0.4%), and more held layers by 0.03 eV (1.7%), where the percentages are of those energies' mean size. The clean slab has no moment in rev-vdW-DF2, but r²SCAN+rVV10 has a magnetic state that is 2 meV an atom lower, which isn't used.", "series": ["Thermal ALD on Rh(211) with H2, in which the metal's precursor changes", "Thermal ALD on Rh(211) from Rh(acac)(CO)2, in which the co-reactant changes", "Thermal ALD from Rh(acac)(CO)2 and H2, in which the film or its face changes"], "conditions": "Rh(acac)(CO)2 at 10 Pa for 2 s, then H2 at 100 Pa for 10 s, each followed by 5 s in vacuum.", "method": {"slab": "The slab was cut from the crystal at rev-vdW-DF2's lattice (a = 3.811 Å), and is 8.4 Å thick, with its lowest 50% of atoms held. It has (111) terraces three atoms wide, between (100) steps.", "dft": "Plane-wave PAW DFT in our DFT code. Each adsorbed fragment and each step was calculated alone on a slab about 11 to 14 Å wide. Learned potentials proposed poses and paths, and rev-vdW-DF2 gave the structures and the adsorbates' harmonic vibrations. r²SCAN+rVV10, optB88-vdW and RPBE are single points on those. optB88-vdW is close kin to rev-vdW-DF2, so their agreement shows little. RPBE has no dispersion, and can leave a molecule unbound on those structures, which acts as a false barrier to its landing, so its kinetics means little for bulky precursors.", "network": "The steps were listed by rule: the loss of each ligand, the scissions of small fragments, chosen transfers of H and of ligands, and the ways to volatile products. A step outside that list may be faster. A metal complex or silane that any of our cycles doses is taken only in the pose in which it lands, even where a step makes it on the face. Some have a form that is lower by 0.2 to about 2 eV, so such a step can be far too slow. A larger ligand breaks down only by the one or two routes that a rough search with the learned potential PET-MAD found easiest, and takes H in one order. That choice matters: for one Ru precursor, adding other cycles' carbon fragments cut the growth 7 to 600 times, and the precursor's own deposition thousands of times.", "rates": "Harmonic transition-state theory, on the adsorbates' own modes less a saddle's lowest, with those under 50 cm⁻¹ raised to that, and ideal gases with their full entropy. There's no tunnelling, and equivalent paths count once. Diffusion and a molecule's landing in its adsorbed state are assumed to have no barrier. An atom joins or leaves a solid, with no barrier, as a bare adatom. On a flat face a lone one usually lies well above the solid, so the last ligand may leave more easily at a real step or island. A metal atom can also do so with one of the face's O, as at a kink, and in a further run with one halogen. Either can give etching, which may or may not be real. Where DFT's layers of a compound film's own elements, or of Al or Zn, gather into islands, atoms also pass straight between those and the solids, which can speed etching as well as growth, though a step's values are a lone adatom's. Other atoms first have to leave theirs.", "simulation": "Our own mean-field rate equations, with 15 sites a nm² and nothing fitted to measurements, ran from the clean face for up to 100 cycles. Residues can go on building up for thousands, so even a growth that isn't marked as still changing may later fall, or stop. By-products never return, one with a metal, Si or B but no C or H leaves no faster than its vapour pressure in that functional allows (where it isn't also a reactant, and the calculated solids and 100 Pa of O2 can make it up; RPBE's is often many powers of ten above the others', and can give false etching), and the face keeps its structure. In a cycle, residues stay on top and block the face, and a solid that their chemical potentials favour is only noted. The precursor was also run by itself, on the steps that all its cycles on this face share, and once more with its metal's carbides, nitrides, oxides and phosphides free to grow and one atomic layer of the film within reach. Any carbon of its own can also become graphite, with no barrier, in a third such run, and in no other. In those three its own O, and its N except on a nitride, are crowded as its other fragments are. No other solid has a surface of its own, so the model can miss the growth of an oxide that ends a real window. The cycles ended sooner only where they repeated exactly, or were very slow to integrate. Any others are marked as still changing if their deposit varied by over 5% plus 0.005 atoms a nm² in the last 30, unless they swing. A swing's mean can depend on the time steps. Bare foreign adatoms that are under 1e-20 a site name no solid, unless the face also holds islands of them, or bare carbon chains.", "crowding": "A fragment's binding weakens as in DFT's layers of it, or of one with the same two or more atoms other than H, and steeply beyond the densest, which a small cell can make too sharp for a large ligand. Any other, and NH3, is raised by the layer's spreading pressure times its van der Waals footprint, and if it's volatile by at most its binding. Any attraction in DFT's layers is left out, unless single atoms gather into islands. A gas with a calculated vapour pressure counts as volatile above 1e-4 Pa, a sharp switch that can itself start or stop the growth. Only this cycle's own layers lend their curves, so another cycle on this face may crowd the same fragment differently. A molecule that may lie on top of the layer takes almost no room, so one that evaporates slowly can pile up past a layer. A metal complex's saddle is raised as its reactants are, and any other by the mean of its two sides. There are no hydrogen bonds between unlike species, so NH3 and H2O are hindered too much. In 5678 of our rev-vdW-DF2 calculations of a fragment or a saddle in a layer of another, made after this rule was chosen, the mean rise was 0.52 eV, and 0.80 eV by this rule, whose mean error was 0.50 eV (77% of the rises' mean size). 40% of those layers were of O, CO, Cl or F, and 75% on pure metals. A full layer can jam, since a step's products need their whole size in it, which can give a false lack of growth. Growth can be very sensitive to those sizes: making one residue 7% smaller cut one cycle's a hundredfold, and giving fragments that differ only in H their own sizes, in place of one, moved some onsets by over 200 K, in several functionals alike. The model also assumes that H crowds only H, that bare metal atoms crowd only each other, that a co-reactant's own O, N, halogen, Si, B, Al or Zn species crowd only each other (but for O beside a halide or oxide precursor), and that all the rest crowd each other. In DFT's layers those groups do crowd each other. The assumption stands in for a real layer's defects and for reactions on top of it, so the groups' amounts can add up to more than a real face holds. One further run has a single group. Where a layer was calculated in two cells, and its lone fragment binds more strongly in the wider one than in the narrower, that gain is left out, as is any smaller repulsion."}, "checks_against_measurements": ["This model missed our pass mark against published processes (70% of each outcome right, and temperatures within 50 K, better than guessing their median and 75% in order). So did an earlier version, whose cases guided its changes. It ran at its own doses, on flat faces, and is fitted to no case, but wasn't built blind to any. Growth counted, self-limited or not, at any temperature that the paper tried, unless one foreign solid stayed favoured. The figures are rev-vdW-DF2's. Its new cases are too few for a pass. Of 6 processes that grew the metal, it grew it in 3, but all of those are just old cases with one more dose. In 6 that grew an oxide or a nitride, it grew no metal, but nothing else either. For 7 precursors, its temperatures of decomposition were a mean 219 K from the published ones (42% of the absolute temperature; +162 K with its sign), or 120 K (23%; +40 K) if their carbon can become graphite, against 85 K for guessing their median. Many of the published ones are only upper bounds, and one is disputed. On the old cases, which are no test of the changes, it grew the metal in 19 of the 24 that did (RPBE in 4, and rev-vdW-DF2 in 2 if every adsorbate crowds every other), and wrongly in 3 of the 11 that didn't. It was off by 78 K (16%; +58 K) in 18 lowest reported temperatures of growth, against 47 K for guessing, and by 267 K (50%; +255 K) in 8 of decomposition, or 126 K (24%; +37 K) with graphite, against 86 K. Temperatures outside 50 to 650 °C count as those ends, and without graphite 9 of the 15 precursors didn't decompose below 650 °C. Most of the processes that grew the metal burn the ligands of Ru, Rh or Ir, and none confirms the model's growth from a chloride, or of a silicide or an aluminide.", "Against the tabulated enthalpies of 26 whole reactions of 12 precursors (halides, carbonyls and RuO₄), for each molecule of precursor, the mean absolute error was 1.57 eV (47% of the mean size) in rev-vdW-DF2, 1.59 (47%) in r²SCAN+rVV10, 1.94 (57%) in optB88-vdW and 1.76 (52%) in RPBE. Every one was too far uphill in every method, so the methods' spread doesn't show this error. VASP repeated three of them in all but RPBE, and was a further 0.05 to 0.36 eV uphill (2% to 13% of the error). In rev-vdW-DF2, 93 differences between them of over 0.3 eV (5.1 on average) were 15% off, and 95% had the right sign. So rev-vdW-DF2 missed our pass mark (0.5 eV and 15%). For 3 that burn two precursors' ligands, the mean absolute error was 5.53 eV (8.9% of the mean size) in rev-vdW-DF2, 4.46 (7.1%) in r²SCAN+rVV10, 5.67 (9.1%) in optB88-vdW and 4.88 (7.8%) in RPBE. So rev-vdW-DF2 missed our pass mark (the same).", "Against 15 barriers of small molecules on Ru, Rh, Ir and NiAl, derived from measurements (three are those of functionals that match molecular beams, one of them RPBE), the mean absolute error was 0.41 eV (46% of the mean size) in rev-vdW-DF2, 0.50 (55%) in r²SCAN+rVV10, 0.35 (39%) in optB88-vdW and 0.16 (18%) in RPBE. On average rev-vdW-DF2 put the 7 from the gas 0.56 eV (77%) too low, the 5 splittings on the surface 0.29 eV (31%) too low and the 3 recombinations 0.28 eV (22%) too high. In rev-vdW-DF2, 29 differences between them of over 0.2 eV (0.87 on average) were 58% off, and 86% had the right sign. So rev-vdW-DF2 missed our pass mark (0.2 eV and 25%, with differences under 50% off and 85% right in sign). RPBE met it. Trends between faces are barely tested. No measured case had a halogen, a precursor or a large ligand, or was on Mo or a silicide.", "Against 9 binding energies of H, O and small molecules on Ru, Rh and Ir, derived from measurements, the mean absolute error was 0.33 eV (29% of the mean size) in rev-vdW-DF2, 0.49 (43%) in r²SCAN+rVV10, 0.33 (29%) in optB88-vdW and 0.29 (25%) in RPBE. In rev-vdW-DF2, all of them were too strong. RPBE's error is mostly that of NH₃ and two alkanes, which it binds too weakly or not at all. In rev-vdW-DF2, 7 differences between them of over 0.2 eV (0.61 on average) were 25% off, and 100% had the right sign. So rev-vdW-DF2 missed our pass mark (0.2 eV and 25%, with differences under 50% off and 85% right in sign). Trends between faces are barely tested. No measured case had a halogen, a precursor or a large ligand, or was on Mo or a compound."], "this_network": {"fragments": 57, "steps": {"with a saddle": 83, "with no saddle on their lowest proposed path": 1}, "layers": 11}, "how_steps_are_given": "Each functional's list is the reaction energy and the barrier (electronic, in eV), and log10 of the rate constant per second at 200, 300 and 400 °C. All are for the bare face, and count from reactants that lie apart, so crowding changes them. A rate is the constant times each reactant's coverage, and a landing's is for one site at its dose's pressure. The bonds and the prefactor are rev-vdW-DF2's, and the prefactor goes with the electronic barrier at 300 °C. The lists of fastest steps rank only scissions, chosen transfers and desorption, and not additions or most other reverse steps, which may be faster.", "cycle": {"simulation": "rev-vdW-DF2's at 275 °C", "outcome": "self-limited growth", "its last cycle's balance for each Rh atom, to two figures, without traces but with side reactions, which an endless supply of gas can make huge": "Rh(acac)(CO)2(g) + 2.5 H2(g) → Rh(s) + 4 CO(g) + 3 CH4(g)", "route": "One closed route along that cycle's net flows, for one unit of Rh. Others run beside it, so its net reaction needn't be the balance.", "net": {"reaction": "Rh(acac)(CO)2(g) + 5/2 H2(g) → Rh(s) + 4 CO(g) + 3 CH4(g)", "electronic energy, and free energy at 200, 300 and 400 °C with each gas at 1 bar, in eV": {"rev-vdW-DF2": [1.28, -1.34, -1.89, -2.42], "r²SCAN+rVV10": [1.31, -1.31, -1.86, -2.39], "optB88-vdW": [1.18, -1.44, -1.99, -2.52], "RPBE": [0.47, -2.14, -2.69, -3.22]}, "agreement": "The functionals agree on the sign at 300 °C, where they differ by up to 0.83 eV, or 39% of its mean size.", "by_other_methods": {"about": "Enthalpy at 298 K, partly from measurement. The gases and the solid's free atoms are in each method, in Gaussians, with rev-vdW-DF2's vibrations. The atoms condense by their elements' measured enthalpies of sublimation (CRC Handbook, 2000), and a compound forms from its elements in rev-vdW-DF2. It has no spin–orbit coupling, whose lowering of a heavy atom would put deposition further downhill. No rate or simulation uses it. Against the tabulated enthalpies of 12 reductions of gaseous halides and oxides by H₂, the mean absolute error was 0.46 eV (20% of the mean size) in ωB97M-V, 0.55 (23%) in ωB97M(2) and 0.35 (15%) in CCSD(T). So ωB97M-V missed our pass mark (0.5 eV and 15%). On the 26 reactions by which the slabs' methods were checked, the mean absolute error was 0.72 eV (21% of the mean size) in ωB97M-V, 0.85 (25%) in ωB97M(2) and 0.32 (9.4%) in CCSD(T). On the 3 that burn ligands, the mean absolute error was 1.68 eV (2.7% of the mean size) in ωB97M-V, 1.68 (2.7%) in ωB97M(2) and 0.32 (2.1%) in CCSD(T) (on the 1 that gave a value). No scored case had Rh or Ir.", "enthalpy_at_25_°C_eV": {"CCSD(T)": -0.34, "ωB97M-V": -0.63, "ωB97M(2)": -0.1}}}, "doses": [{"dose": "Rh(acac)(CO)2", "sum": "Rh(acac)(CO)2(g) → Rh(s) + 4 CO(g) + 7/2 H2(g) + 3 C*", "steps": [{"step": "Rh(acac)(CO)2(g) → Rh(acac)(CO)2*", "rev-vdW-DF2": [-4.12, 0.0, 3.7, 3.7, 3.6], "r²SCAN+rVV10": [-4.77, 0.0, 3.7, 3.7, 3.6], "optB88-vdW": [-4.07, 0.0, 3.7, 3.7, 3.6], "RPBE": [-1.68, 0.0, 3.7, 3.7, 3.6]}, {"step": "Rh(acac)(CO)2* → Rh(CO)2* + acac*", "rev-vdW-DF2": [-0.29, 0.33, 9.1, 9.7, 10.1], "r²SCAN+rVV10": [-0.34, 0.34, 9.0, 9.6, 10.0], "optB88-vdW": [-0.22, 0.36, 8.8, 9.4, 9.9], "RPBE": [-0.38, 0.39, 8.5, 9.2, 9.7], "bonds_at_the_saddle": "Rh–O 2.88 Å", "log10_prefactor": 12.6}, {"step": "acac* → CH3C(O)CHC(CH2)O* + H*", "rev-vdW-DF2": [-0.22, 0.56, 7.7, 8.5, 9.0], "r²SCAN+rVV10": [-0.31, 0.52, 8.1, 8.8, 9.3], "optB88-vdW": [-0.15, 0.68, 6.4, 7.4, 8.2], "RPBE": [0.04, 0.82, 4.9, 6.2, 7.1], "bonds_at_the_saddle": "C–H 1.45 Å", "log10_prefactor": 13.4}, {"step": "CH3C(O)CHC(CH2)O* → CH2C(O)CHC(CH2)O* + H*", "rev-vdW-DF2": [-0.23, 0.53, 8.3, 9.0, 9.6], "r²SCAN+rVV10": [-0.37, 0.48, 8.8, 9.4, 9.9], "optB88-vdW": [-0.19, 0.59, 7.7, 8.5, 9.2], "RPBE": [0.18, 0.84, 5.0, 6.4, 7.3], "bonds_at_the_saddle": "C–H 1.42 Å", "log10_prefactor": 13.7}, {"step": "CH2C(O)CHC(CH2)O* → CH2C(O)CHC(CH)O* + H*", "rev-vdW-DF2": [-0.08, 0.58, 8.1, 9.0, 9.6], "r²SCAN+rVV10": [-0.18, 0.55, 8.4, 9.3, 9.8], "optB88-vdW": [0.03, 0.69, 6.9, 8.0, 8.8], "RPBE": [0.11, 0.78, 6.0, 7.3, 8.1], "bonds_at_the_saddle": "C–H 1.61 Å", "log10_prefactor": 14.1}, {"step": "CH2C(O)CHC(CH)O* → CH2C(O)CHC(C)O* + H*", "rev-vdW-DF2": [-0.25, 0.59, 8.3, 9.2, 9.8], "r²SCAN+rVV10": [-0.29, 0.62, 8.0, 9.0, 9.6], "optB88-vdW": [-0.18, 0.69, 7.2, 8.3, 9.1], "RPBE": [-0.32, 0.57, 8.6, 9.4, 10.0], "bonds_at_the_saddle": "C–H 1.46 Å", "log10_prefactor": 14.4}, {"step": "CH2C(O)CHC(C)O* → CHC(O)CHC(C)O* + H*", "rev-vdW-DF2": [0.17, 0.86, 5.3, 6.6, 7.6], "r²SCAN+rVV10": [0.09, 0.85, 5.4, 6.7, 7.7], "optB88-vdW": [0.29, 0.99, 4.0, 5.6, 6.7], "RPBE": [0.39, 1.09, 2.9, 4.7, 6.0], "bonds_at_the_saddle": "C–H 1.61 Å", "log10_prefactor": 14.2}, {"step": "CHC(O)CHC(C)O* → CC(O)CHC(C)O* + H*", "rev-vdW-DF2": [-0.59, 0.54, 9.0, 9.8, 10.4], "r²SCAN+rVV10": [-0.66, 0.52, 9.1, 9.9, 10.4], "optB88-vdW": [-0.49, 0.62, 8.1, 9.0, 9.7], "RPBE": [-0.63, 0.51, 9.3, 10.0, 10.6], "bonds_at_the_saddle": "C–H 1.53 Å", "log10_prefactor": 14.5}, {"step": "CC(O)CHC(C)O* → CHC(C)O* + CCO*", "rev-vdW-DF2": [0.15, 1.38, 0.2, 2.7, 4.5], "r²SCAN+rVV10": [0.2, 1.6, -2.2, 0.8, 2.8], "optB88-vdW": [0.11, 1.29, 1.1, 3.5, 5.1], "RPBE": [-0.28, 1.0, 4.3, 6.1, 7.3], "bonds_at_the_saddle": "C–C 1.95 Å", "log10_prefactor": 14.8}, {"step": "Rh(CO)2* → Rh(CO)* + CO*", "rev-vdW-DF2": [-0.12, 0.19, 10.4, 10.7, 11.0], "r²SCAN+rVV10": [-0.1, 0.2, 10.3, 10.7, 10.9], "optB88-vdW": [-0.12, 0.18, 10.5, 10.9, 11.1], "RPBE": [-0.19, 0.2, 10.3, 10.7, 11.0], "bonds_at_the_saddle": "Rh–C 2.98 Å", "log10_prefactor": 12.4}, {"step": "CHC(C)O* → CCO* + CH*", "rev-vdW-DF2": [-0.44, 0.91, 4.3, 5.9, 7.1], "r²SCAN+rVV10": [-0.55, 0.96, 3.8, 5.5, 6.7], "optB88-vdW": [-0.31, 1.03, 3.0, 4.9, 6.2], "RPBE": [-0.28, 1.11, 2.2, 4.2, 5.6], "bonds_at_the_saddle": "C–C 1.88 Å", "log10_prefactor": 13.9}, {"step": "Rh(CO)* → Rh* + CO*", "rev-vdW-DF2": [-0.03, 0.23, 10.4, 10.9, 11.2], "r²SCAN+rVV10": [-0.03, 0.24, 10.4, 10.9, 11.2], "optB88-vdW": [-0.07, 0.19, 10.9, 11.3, 11.5], "RPBE": [-0.05, 0.16, 11.2, 11.5, 11.7], "bonds_at_the_saddle": "Rh–C 2.53 Å", "log10_prefactor": 12.9}, {"step": "CCO* → CO* + C*", "times": "2", "rev-vdW-DF2": [-0.96, 0.45, 8.7, 9.5, 10.1], "r²SCAN+rVV10": [-1.08, 0.47, 8.5, 9.4, 10.0], "optB88-vdW": [-0.93, 0.45, 8.7, 9.5, 10.1], "RPBE": [-1.0, 0.44, 8.8, 9.6, 10.2], "bonds_at_the_saddle": "C–C 1.90 Å", "log10_prefactor": 13.5}, {"step": "CO* → CO(g)", "times": "4", "rev-vdW-DF2": [2.17, 2.17, -6.7, -2.8, -0.1], "r²SCAN+rVV10": [2.37, 2.37, -8.8, -4.5, -1.6], "optB88-vdW": [2.11, 2.11, -6.1, -2.3, 0.3], "RPBE": [1.76, 1.76, -2.3, 0.9, 3.0], "log10_prefactor": 16.3}, {"step": "CH* → C* + H*", "rev-vdW-DF2": [-0.16, 0.72, 6.8, 7.9, 8.7], "r²SCAN+rVV10": [-0.24, 0.72, 6.8, 7.9, 8.7], "optB88-vdW": [-0.09, 0.81, 5.8, 7.1, 8.0], "RPBE": [-0.11, 0.77, 6.2, 7.5, 8.3], "bonds_at_the_saddle": "C–H 1.37 Å", "log10_prefactor": 14.2}, {"step": "2 H* → H2*, with no saddle by assumption", "times": "7/2", "note": "Many starts of H2* fell apart as they relaxed on the learned potential PET-MAD, so the simulation lets it split and rejoin with no saddle, beside any path that has one. DFT didn't test that.", "reaction_energy_eV": {"rev-vdW-DF2": 0.54, "r²SCAN+rVV10": 0.6, "optB88-vdW": 0.52, "RPBE": 0.48}}, {"step": "H2* → H2(g)", "times": "7/2", "rev-vdW-DF2": [0.59, 0.59, 8.3, 9.3, 10.0], "r²SCAN+rVV10": [0.75, 0.75, 6.5, 7.8, 8.7], "optB88-vdW": [0.52, 0.52, 9.0, 9.8, 10.4], "RPBE": [0.38, 0.38, 10.5, 11.1, 11.5], "log10_prefactor": 14.4}, {"step": "Rh* → Rh(s)", "reaction_energy_eV": {"rev-vdW-DF2": -0.4, "r²SCAN+rVV10": -0.39, "optB88-vdW": -0.38, "RPBE": -0.34}}]}, {"dose": "H2", "sum": "6 H2(g) + 3 C* → 3 CH4(g)", "steps": [{"step": "H2(g) → H2*", "times": "6", "rev-vdW-DF2": [-0.59, 0.0, 5.8, 5.7, 5.7], "r²SCAN+rVV10": [-0.75, 0.0, 5.8, 5.7, 5.7], "optB88-vdW": [-0.52, 0.0, 5.8, 5.7, 5.7], "RPBE": [-0.38, 0.0, 5.8, 5.7, 5.7]}, {"step": "H2* → 2 H*, with no saddle by assumption", "times": "6", "note": "Many starts of H2* fell apart as they relaxed on the learned potential PET-MAD, so the simulation lets it split and rejoin with no saddle, beside any path that has one. DFT didn't test that.", "reaction_energy_eV": {"rev-vdW-DF2": -0.54, "r²SCAN+rVV10": -0.6, "optB88-vdW": -0.52, "RPBE": -0.48}}, {"step": "C* + H* → CH*", "times": "3", "rev-vdW-DF2": [0.16, 0.88, 4.0, 5.6, 6.7], "r²SCAN+rVV10": [0.24, 0.96, 3.1, 4.9, 6.1], "optB88-vdW": [0.09, 0.9, 3.7, 5.4, 6.5], "RPBE": [0.11, 0.88, 3.9, 5.5, 6.7], "bonds_at_the_saddle": "C–H 1.37 Å", "log10_prefactor": 13.3}, {"step": "CH* + H* → CH2*", "times": "3", "rev-vdW-DF2": [0.55, 0.77, 4.7, 6.1, 7.2], "r²SCAN+rVV10": [0.7, 0.88, 3.5, 5.2, 6.3], "optB88-vdW": [0.4, 0.73, 5.1, 6.5, 7.5], "RPBE": [0.29, 0.64, 6.1, 7.3, 8.2], "bonds_at_the_saddle": "C–H 1.49 Å", "log10_prefactor": 12.9}, {"step": "CH2* + H* → CH3*", "times": "3", "rev-vdW-DF2": [0.07, 0.48, 7.8, 8.7, 9.4], "r²SCAN+rVV10": [0.1, 0.51, 7.4, 8.4, 9.1], "optB88-vdW": [0.07, 0.49, 7.7, 8.6, 9.3], "RPBE": [0.03, 0.45, 8.0, 8.9, 9.6], "bonds_at_the_saddle": "C–H 1.68 Å", "log10_prefactor": 12.9}, {"step": "CH3* + H* → CH4*", "times": "3", "rev-vdW-DF2": [0.29, 0.75, 5.5, 6.9, 8.0], "r²SCAN+rVV10": [0.37, 0.85, 4.5, 6.1, 7.3], "optB88-vdW": [0.2, 0.73, 5.7, 7.2, 8.2], "RPBE": [0.08, 0.65, 6.6, 7.9, 8.8], "bonds_at_the_saddle": "C–H 1.56 Å", "log10_prefactor": 13.5}, {"step": "CH4* → CH4(g)", "times": "3", "rev-vdW-DF2": [0.24, 0.24, 11.2, 11.5, 11.7], "r²SCAN+rVV10": [0.36, 0.36, 9.9, 10.4, 10.8], "optB88-vdW": [0.25, 0.25, 11.1, 11.4, 11.6], "RPBE": [-0.14, 0.0, 13.0, 13.1, 13.1], "log10_prefactor": 13.6}]}]}, "competing_reactions": {"fastest_steps_of_each_reactant_and_ligand": {"Rh(acac)(CO)2*": [{"step": "Rh(acac)(CO)2* → Rh(acac)(CO)* + CO*", "rev-vdW-DF2": [-0.26, 0.12, 11.9, 12.1, 12.2], "r²SCAN+rVV10": [-0.26, 0.13, 11.8, 12.0, 12.2], "optB88-vdW": [-0.25, 0.11, 12.0, 12.2, 12.3], "RPBE": [-0.38, 0.07, 12.3, 12.5, 12.6], "bonds_at_the_saddle": "Rh–C 2.44 Å", "log10_prefactor": 13.1}, {"step": "Rh(acac)(CO)2* → Rh(CO)2* + acac*", "values": "as above"}, {"step": "Rh(acac)(CO)2* → Rh(CH3C(O)CHC(CH2)O)(CO)2* + H*", "rev-vdW-DF2": [-0.28, 0.53, 8.1, 8.8, 9.3], "r²SCAN+rVV10": [-0.4, 0.47, 8.7, 9.3, 9.8], "optB88-vdW": [-0.18, 0.67, 6.5, 7.5, 8.2], "RPBE": [0.03, 0.84, 4.7, 6.0, 7.0], "bonds_at_the_saddle": "C–H 1.47 Å", "log10_prefactor": 13.4}, {"step": "Rh(acac)(CO)2* → Rh(acac)(CO)2(g)", "rev-vdW-DF2": [4.12, 4.12, -25.6, -18.0, -12.7], "r²SCAN+rVV10": [4.77, 4.77, -32.5, -23.7, -17.5], "optB88-vdW": [4.07, 4.07, -25.2, -17.6, -12.3], "RPBE": [1.68, 1.68, 0.3, 3.4, 5.6], "log10_prefactor": 18.2}], "H2*": [{"step": "H2* → 2 H*", "rev-vdW-DF2": [-0.54, 0.01, 13.0, 13.1, 13.1], "r²SCAN+rVV10": [-0.6, 0.0, 13.0, 13.1, 13.1], "optB88-vdW": [-0.52, 0.03, 13.0, 13.1, 13.1], "RPBE": [-0.48, 0.02, 13.0, 13.1, 13.1], "bonds_at_the_saddle": "H–H 1.06 Å", "log10_prefactor": 13.2}, {"step": "H2* → H2(g)", "values": "as above"}], "acac*": [{"step": "acac* → CH3C(O)CHC(CH2)O* + H*", "values": "as above"}], "CO*": [{"step": "CO* → C* + O*", "rev-vdW-DF2": [0.45, 1.7, -5.8, -2.8, -0.6], "r²SCAN+rVV10": [0.34, 1.67, -5.5, -2.5, -0.4], "optB88-vdW": [0.59, 1.78, -6.7, -3.5, -1.2], "RPBE": [0.75, 2.07, -9.8, -6.0, -3.4], "bonds_at_the_saddle": "C–O 2.04 Å", "log10_prefactor": 12.2}, {"step": "CO* → CO(g)", "values": "as above"}]}, "the_precursor_alone": {"about": "One dose and purge of the precursor on the clean face at 400 °C, in rev-vdW-DF2's simulation.", "gases_given_off_less_taken_up_per_nm2": {"CO(g)": 15, "H2(g)": 14, "Rh(acac)(CO)2(g)": -3.9}, "left_on_each_nm2": {"C2*": 4.2, "C*": 3.1}, "one_of_its_routes": "Rh(acac)(CO)2(g) → Rh(s) + 4 CO(g) + 7/2 H2(g) + 3/2 C2*", "steps": [{"step": "Rh(acac)(CO)2(g) → Rh(acac)(CO)2*", "values": "as above"}, {"step": "Rh(acac)(CO)2* → Rh(CO)2* + acac*", "values": "as above"}, {"step": "acac* → CH3C(O)CHC(CH2)O* + H*", "values": "as above"}, {"step": "CH3C(O)CHC(CH2)O* → CH2C(O)CHC(CH2)O* + H*", "values": "as above"}, {"step": "CH2C(O)CHC(CH2)O* → CH2C(O)CHC(CH)O* + H*", "values": "as above"}, {"step": "CH2C(O)CHC(CH)O* → CH2C(O)CHC(C)O* + H*", "values": "as above"}, {"step": "CH2C(O)CHC(C)O* → CHC(O)CHC(C)O* + H*", "values": "as above"}, {"step": "CHC(O)CHC(C)O* → CC(O)CHC(C)O* + H*", "values": "as above"}, {"step": "CC(O)CHC(C)O* → CHC(C)O* + CCO*", "values": "as above"}, {"step": "Rh(CO)2* → Rh(CO)* + CO*", "values": "as above"}, {"step": "CHC(C)O* → CCO* + CH*", "values": "as above"}, {"step": "Rh(CO)* → Rh* + CO*", "values": "as above"}, {"step": "CCO* → CO* + C*", "times": "2", "values": "as above"}, {"step": "CO* → CO(g)", "times": "4", "values": "as above"}, {"step": "CH* → C* + H*", "values": "as above"}, {"step": "2 C* → C2*", "times": "3/2", "rev-vdW-DF2": [0.57, 2.02, -8.1, -4.4, -1.8], "r²SCAN+rVV10": [0.72, 2.25, -10.6, -6.4, -3.5], "optB88-vdW": [0.42, 1.91, -7.0, -3.4, -1.0], "RPBE": [0.5, 1.9, -6.9, -3.4, -0.9], "bonds_at_the_saddle": "C–C 1.93 Å", "log10_prefactor": 13.3}, {"step": "2 H* → H2*, with no saddle by assumption", "times": "7/2", "values": "as above"}, {"step": "H2* → H2(g)", "times": "7/2", "values": "as above"}, {"step": "Rh* → Rh(s)", "values": "as above"}]}, "by_thermodynamics": {"about": "Each reactant's most favourable overall reaction by itself or with the film, whatever its rate, among the calculated solids and this network's gases, by rev-vdW-DF2's free energy at 300 °C.", "Rh(acac)(CO)2": {"reaction": "Rh(acac)(CO)2(g) → Rh(s) + 13/4 C(s) + 2 CO2(g) + 7/4 CH4(g)", "electronic energy, and free energy at 200, 300 and 400 °C with each gas at 1 bar, in eV": {"rev-vdW-DF2": [-2.56, -4.16, -4.47, -4.76], "r²SCAN+rVV10": [-2.56, -4.16, -4.46, -4.75], "optB88-vdW": [-2.48, -4.07, -4.38, -4.67], "RPBE": [-2.2, -3.8, -4.1, -4.4]}, "agreement": "The functionals agree on the sign at 300 °C, where they differ by up to 0.37 eV, or 9% of its mean size."}, "H2": "none"}, "decomposition_in_the_gas": {"method": "Single points in Gaussian bases in our DFT code, on PBE0-D3(BJ) structures, for the single steps that a search with the learned potential OrbMol-v2 found likeliest. Saddles have transition-state theory's rates, and bonds that break without one a ceiling, from rejoining at every collision. The rates are for 10 Pa of the vapour in 100 Pa of N2, and are forward ones alone, so less is lost where the products rejoin. Surfaces, chains and routes of several steps aren't counted, and can be far faster. Against 5 measured rates of silanes' and aluminium alkyls' eliminations at high pressure, the rates were off by a mean factor of 18.1 in ωB97M-V, 19.8 in PBE0-D3(BJ) and 86.0 in r²SCAN-D4. As free-energy barriers, in ωB97M-V, 8 differences between them of over 0.2 eV (0.68 on average) were 29% off, and 100% had the right sign. So ωB97M-V missed our pass mark (tenfold, with differences under 50% off and 85% right in sign). No transition metal's rate was checked, nor the slowing at low pressure. These rates aren't in the simulation.", "Rh(acac)(CO)2": {"no_result": "It isn't given here."}, "H2": {"fastest_at_400_°C": "H2 → 2 H", "log10 of a ceiling on the calculated channels' forward rate per second at 200, 300 and 400 °C": {"ωB97M-V": [-39.8, -31.6, -25.8], "PBE0-D3(BJ)": [-38.0, -30.1, -24.5], "r²SCAN-D4": [-39.4, -31.3, -25.6], "ωB97M(2)": [-39.8, -31.6, -25.8], "CCSD(T)": [-40.2, -31.9, -26.1]}}}}, "simulated_growth": {"about": "Simulated every 25 °C. Growth is the metal's atoms a nm² in the last cycle, and counts from 0.15. It's unlimited, as in chemical vapour deposition, if it's over 30 or if a dose of the precursor by itself still deposits over a quarter as much after 200 to 1,900 s of it, on the shared steps, which lack any traps or routes that this cycle's add. That deposit may then still be changing, by tenfold or more. What one reactant deposits otherwise is named at about that share, and etching is a net loss of the metal. Such rates assume an endless supply of gas. Self-limited growth needn't be saturated, since the cycle may clear the residues that stop a reactant by itself. A window is where growth is self-limited, the metal's share of the deposit is within 9 at.% of the film's, the precursor doesn't go on depositing with its residues, and no foreign solid is named. One is named only if it's favoured at the end of every dose (in unlimited growth, of the precursor's), among the elements and the incomplete set of compounds, nearly all binary, that were calculated. The face also has to hold over one atom a nm² of each of its foreign elements, even if only in whole ligands, so a solid may be favoured within a window too. Of several, the one that gains most for each of its atoms is named, though another may be more stable. All four functionals put every checked deposition from a halide, a carbonyl or RuO4 too far uphill, by about half of its enthalpy's mean size, so a lack of growth, or etching, may be false even where they agree.", "doubt": "In the model all sites are alike, and each fragment and top has the best place that was found, so on this face every site can act as the step's edge, and the terraces have no paths of their own. As the precursor lands, a ligand already lets go of much of its hold on the metal, so its binding includes that, and its first barriers aren't those of the whole molecule. Whether a search finds such a form is partly chance, and can make similar precursors' binding differ by over 2 eV. The precursor's carbon has no sink in the model's main runs, so any that stays shuts the face, and limits the growth by assumption. A lack of deposition by the precursor alone, or a window's upper end, is therefore no sign that it's stable. In the other limit, if its carbon can also become graphite with no barrier, which may be too easy, the precursor alone first goes on depositing at 125 °C in rev-vdW-DF2. Only bare C atoms and chains become graphite, so any other fragments can jam the face, and delay that by over 100 K. Near or below the simulated amounts of C*, DFT's layers rebuild the face or react, so their saturation is unsure, and a real face may go on reacting.", "rev-vdW-DF2": {"outcomes": {"50 to 75 °C": "no growth of Rh, with solid C favoured", "100 to 125 °C": "self-limited growth, with solid C favoured", "150 to 650 °C": "self-limited growth"}, "°C": [100, 150, 200, 250, 300, 350, 400], "Rh in a cycle": [0.21, 3.3, 3.4, 3.3, 3.3, 3.5, 3.6], "Rh from the precursor alone, with no sink for its carbon": [0.0072, 0, 0, 0, 0, 0, 0], "Rh from the precursor alone, if its residues can form solids, and its carbon graphite, with no barrier": [0.021, 5.1, 26, 460, 5600, 45000, 130000], "still_changing_in_the_last_cycle": "50 °C", "C left in broken ligands by its first dose": [9.9, 13, 11, 11, 11, 11, 12], "at_75_°C_where_the_cycles_give_no_growth": {"left_on_each_nm2": {"H*": 5.0, "CHC(C)O*": 4.0, "CO*": 2.0, "CHC(C)OH*": 0.31}}}, "r²SCAN+rVV10": {"outcomes": {"50 to 100 °C": "no growth of Rh, with solid C favoured", "125 °C": "self-limited growth, with solid C favoured", "150 to 650 °C": "self-limited growth"}, "°C": [100, 150, 200, 250, 300, 350, 400], "Rh in a cycle": [0.072, 0.88, 3.7, 3.7, 3.6, 3.5, 3.8], "Rh from the precursor alone, with no sink for its carbon": [0.0054, 0, 0, 0, 0.0071, 0, 0], "Rh from the precursor alone, if its residues can form solids, and its carbon graphite, with no barrier": [0.01, 0.39, 6.6, 37, 480, 4700, 33000], "still_changing_in_the_last_cycle": "50 °C", "earlier_cycles_that_did_grow_where_the_last_doesn't,_if_ten_or_more": {"75 °C": 11}, "C left in broken ligands by its first dose": [12, 12, 13, 11, 11, 11, 12], "at_100_°C_where_the_cycles_give_no_growth": {"left_on_each_nm2": {"CO*": 10, "H*": 5.6, "CHC(C)O*": 0.47}, "most_limiting_step": "CO* → CO(g), in the dose and purge of Rh(acac)(CO)2. Its barrier on the bare face is 2.37 eV. Made ten times faster both ways, it raises the growth a few cycles later from 0.073 to 0.34, the most of 5 tried that pile up no residue. Over the last 20 of 200 more cycles the mean growth is 0.31 with that haste, and 0.097 without."}}, "optB88-vdW": {"outcomes": {"50 °C": "no growth of Rh, with solid C favoured", "75 to 100 °C": "self-limited growth, with solid C favoured", "125 to 650 °C": "self-limited growth"}, "°C": [100, 150, 200, 250, 300, 350, 400], "Rh in a cycle": [0.31, 3.8, 3.6, 3.6, 3.8, 4.1, 4.2], "Rh from the precursor alone, with no sink for its carbon": [0, 0, 0, 0, 0, 0, 0], "Rh from the precursor alone, if its residues can form solids, and its carbon graphite, with no barrier": [0, 6.0, 7.6, 58, 850, 9100, 89000], "still_changing_in_the_last_cycle": "50 °C", "C left in broken ligands by its first dose": [10, 15, 14, 11, 11, 12, 13], "at_50_°C_where_the_cycles_give_no_growth": {"left_on_each_nm2": {"CHC(C)O*": 5.8, "H*": 4.7}}}, "RPBE": {"outcomes": {"50 to 75 °C": "no growth of Rh, with solid C favoured", "100 °C": "self-limited growth, with solid C favoured", "125 to 650 °C": "self-limited growth"}, "°C": [100, 150, 200, 250, 300, 350, 400], "Rh in a cycle": [0.27, 3.4, 3.2, 2.9, 2.8, 2.8, 2.6], "Rh from the precursor alone, with no sink for its carbon": [0, 0, 0, 0, 0, 0, 0], "Rh from the precursor alone, if its residues can form solids, and its carbon graphite, with no barrier": [0.082, 5.4, 64, 900, 6900, 34000, 100000], "C left in broken ligands by its first dose": [6.0, 13, 11, 9.6, 9.4, 9.3, 8.9], "at_75_°C_where_the_cycles_give_no_growth": {"left_on_each_nm2": {"CHC(C)O*": 4.8, "CO*": 0.96, "C*": 0.066}, "most_limiting_step": "CO* → CO(g), in the dose and purge of H2. Its barrier on the bare face is 1.76 eV. Made ten times faster both ways, it raises the growth a few cycles later from 0.057 to 0.1, the most of 24 tried that pile up no residue. Over the last 20 of 200 more cycles the mean growth is 0.11 with that haste, and 0.057 without."}}, "rev-vdW-DF2, if every adsorbate crowds every other": {"50 to 75 °C": "no growth of Rh, with solid C favoured", "100 to 150 °C": "self-limited growth, with solid C favoured", "175 to 475 °C": "self-limited growth", "500 to 650 °C": "self-limited growth, with solid C favoured"}}, "one_simulated_cycle": {"about": "Cycle 3 of rev-vdW-DF2's simulation at 275 °C, on each nm². Only the largest amounts are given.", "doses": [{"dose": "Rh(acac)(CO)2", "gases_given_off_less_taken_up": {"CO(g)": 13, "H2(g)": 11, "Rh(acac)(CO)2(g)": -3.3, "Hacac(g)": 0.0056}, "left_after_its_purge": {"C*": 9.4, "C2*": 0.56}}, {"dose": "H2", "gases_given_off_less_taken_up": {"H2(g)": -20, "CH4(g)": 9.8}, "left_after_its_purge": {"C*": 0.8}}]}, "simulated_window_up_to_400_°C": {"rev-vdW-DF2": "150 to 400 °C", "r²SCAN+rVV10": "150 to 400 °C", "optB88-vdW": "125 to 400 °C", "RPBE": "125 to 400 °C", "agreement": "All have one, and share 150 to 400 °C.", "rev-vdW-DF2, if every adsorbate crowds every other": "175 to 400 °C", "what the precursor's own deposition leaves of each window if its carbon can also become graphite with no barrier": {"rev-vdW-DF2": "none", "r²SCAN+rVV10": "none", "optB88-vdW": "125 °C", "RPBE": "none"}, "caveat": "Within rev-vdW-DF2's window, a long dose of the precursor by itself favours solid C. It might go on decomposing on that solid, which the model can't show, so a real window may end far lower.", "solids_within_a_cycle": "At 275 °C rev-vdW-DF2 favours solid C after Rh(acac)(CO)2, by 1.07 eV an atom. The model keeps such atoms on top, for another dose to remove, so a real film may be less pure, or that solid.", "self-limited growth, without the window's other conditions": {"rev-vdW-DF2": "100 to 400 °C", "r²SCAN+rVV10": "125 to 400 °C", "optB88-vdW": "75 to 400 °C", "RPBE": "100 to 400 °C"}}}